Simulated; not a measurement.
{"formula": "BaMn3O6", "space_group": "C2/m", "property": "plasma frequency and Fermi velocity", "method": {"name": "r²SCAN+U (U = 1.7 eV on Mn)", "program": "The DFT code and BoltzTraP2 26.3.1", "known_error": "In our tests on 28 metals, its plasma frequencies missed the measured ones by 13% in the median and were mostly too high, most of all in the magnets Fe and FeSn, at 1.7 and 2.6 times the measured."}, "notes": ["BoltzTraP2 interpolated the bands from 714 irreducible k-points. The sums over the Fermi surface are at 300 K, without spin–orbit coupling. The plasma frequency is Drude's, unscreened. All electrons are taken to have one mean free path λ, which isn't calculated. Correlations that make electrons heavier are left out.", "These figures depend on the U, and this method can leave a real Mott insulator metallic.", "These are the figures of the magnetic order that is given, and can change much with that order.", "The remaining notes are on the crystal's structure and ground state.", "r²SCAN+U can choose the wrong magnetic order, or give one to a crystal that really has none."], "caution": "The crystal's structure or ground state is in some doubt; see the notes after the results.", "structure": {"cell": {"a": 20.867, "b": 3.996, "c": 5.682, "beta": 98.04}, "sites": [["Ba", "4i", 0.4319, 0, 0.2155], ["Mn", "4i", 0.0633, 0, 0.2821], ["Mn", "4i", 0.2063, 0, 0.3521], ["Mn", "4i", 0.2058, 0, 0.8511], ["O", "2a", 0, 0, 0], ["O", "2c", 0, 0, 0.5], ["O", "4i", 0.1441, 0, 0.5636], ["O", "4i", 0.1453, 0, 0.0742], ["O", "4i", 0.2711, 0, 0.6356], ["O", "4i", 0.2737, 0, 0.1386], ["O", "4i", 0.4357, 0, 0.7187]], "relaxed_in": "r²SCAN+U (U = 1.7 eV on Mn)", "starting_structure": "a calculated one from the Materials Project"}, "values": {"plasma_frequency_eV": 2.38, "rms_fermi_velocity_1e5_m_per_s": 4.4, "resistivity_times_mean_free_path_1e-16_ohm_m2": 39.4, "lowest_plasma_frequency_eV": 0.59, "highest_plasma_frequency_eV": 3.8, "resistivity_times_mean_free_path_along_best_axis_1e-16_ohm_m2": 15.9, "resistivity_times_mean_free_path_along_worst_axis_1e-16_ohm_m2": 546, "spin_polarisation_of_current_percent": 100}, "ground_state": {"method": "r²SCAN+U", "program": "dft", "energy_above_hull_meV_per_atom": 57, "magnetic_order": "ferromagnetic", "kind_of_order_is_decided_in_this_method": false}, "notes_on_the_results": {"notes": ["The plasma frequency is 3.80 eV along b, 1.48 normal to the ab plane and 0.59 along a, with a root mean square of 2.38.", "The resistivity times λ is 15.9 × 10⁻¹⁶ Ω m² along b, 87.9 normal to the ab plane and 546 along a, with a harmonic mean of 39.4.", "The mean plasma frequency is 2.38 eV for the majority spin and 0.00 eV for the minority spin, which add in squares. In these sums the two spins have 0.13 and 0.00 states per eV and atom. With one relaxation time, the current's spin polarisation is 100%, in favour of the majority spin.", "The remaining notes are on the crystal's structure and ground state.", "The magnetic order is undecided, since the lowest states are too close to rank with confidence.", "The crystal comes out as a metal with its U, which suits insulators: a U favours moments, and an order of charges or orbitals that would open a gap can be missed."]}, "run_times": {"this_property": ["r²SCAN+U single point with band energies, 6 runs (20 atoms, 405 k-points, spin-polarised): from 47 s (bands at 95 k-points) to 80 s (bands at 320 k-points) on 16 vCPUs (AMD EPYC), summing to 6.6 min.", "BoltzTraP2, band interpolation and Boltzmann transport, 3 runs (20 atoms, 8 bands): from 3 s (95 irreducible k-points) to 4 s (714 irreducible k-points) on 4 vCPUs (AMD EPYC), summing to 10 s.", "Together these used 1.8 vCPU-hours."]}}